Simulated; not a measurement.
{"formula": "Y7Pd2Se2", "space_group": "Imm2", "property": "surface energy and work function", "of": {"face": "(0 1 1)", "terminations": ["Y, with Y at 0.08 Å and Se at 0.36 Å beneath it as cut", "Y, with Y at 0.74 Å and Se at 1.04 Å beneath it as cut"]}, "method": {"name": "r²SCAN on a slab", "program": "dft", "known_error": "In our r²SCAN tests on four faces of Fe and Ni, work functions were 0.25 to 1.0 eV too low, and Fe's mean surface energy matched measurement; other magnets' are untested."}, "notes": ["The slab was started in the crystal's magnetic order, and no other was tried at the face.", "The surface stress is rough: in our test on one face of a metal, it went from 0.8 to 1.9 N/m with the mesh and the thickness.", "The slab's two sides differ, so its energy and stress are their means, and any pair of numbers is in the order of the terminations.", "The slab is bare and stoichiometric. A learned potential (PET-OMat) chose its cut and starting positions, from which r²SCAN relaxed it, with its middle held. A reconstruction may have been missed, and no other thickness was tried."], "caution": "The crystal's structure or ground state is in some doubt; see the notes after the results.", "values": {"mean_surface_energy_J_per_m2": 0.81, "work_function_eV": [2.81, 2.67], "mean_tensile_surface_stress_averaged_over_directions_N_per_m": 1.2, "outer_atoms_move_out_from_slab_middle_A": [{"Y": -0.03}, {"Y": -0.11}]}, "structure": {"cell": {"a": 3.881, "b": 15.317, "c": 9.543}, "sites": [["Y", "2a", 0, 0, 0], ["Y", "4d", 0, 0.1195, 0.4048], ["Y", "4d", 0, 0.3151, 0.6105], ["Y", "4d", 0, 0.3651, 0.2513], ["Pd", "4d", 0, 0.2406, 0.9129], ["Se", "2a", 0, 0, 0.6523], ["Se", "2b", 0, 0.5, 0.7506]], "relaxed_in": "r²SCAN", "starting_structure": "a calculated one, made by putting other elements into a structure from the Materials Project or the Crystallography Open Database and relaxing it with the learned potential PET-OMat", "slab": {"atoms": 22, "thickness_A": 16.2, "surface_cell": {"a": 3.88, "b": 9.23, "gamma": 77.9}}}, "ground_state": {"method": "r²SCAN", "program": "dft", "energy_above_hull_meV_per_atom": 22, "magnetic_order": "ferromagnetic", "kind_of_order_is_decided_in_this_method": false}, "notes_on_the_results": {"notes": ["The cut breaks 20.0 Y–Y (3.56 to 3.84 Å), 8.6 Y–Se (2.99 to 3.05 Å) and 5.7 Y–Pd (3.10 to 3.75 Å) bonds per nm², for the two new faces together.", "The remaining notes are on the crystal's structure and ground state.", "The magnetic order is undecided, since the lowest states are too close to rank with confidence. DFT often gives a metal weak moments that the real one lacks, so this one's may not be real."]}, "run_times": {"this_property": ["The learned potential PET-OMat, first guess at the structure, which DFT may not use (11 atoms): 7 s on 4 vCPUs (AMD EPYC).", "The learned potential PET-OMat, screening and relaxations of candidate slabs, 3 runs (at most 96 atoms): from 27 s (1 face) to 4.4 min (15 faces) on 16 vCPUs, summing to 5.8 min.", "r²SCAN relaxation in a fixed cell, 4 runs (spin-polarised, cell with vacuum): from 5.3 min (22 atoms, 40 k-points, 5 steps) to 17 min (66 atoms, 12 k-points, 7 steps) on 16 vCPUs, summing to 40 min.", "r²SCAN single point, 8 runs (spin-polarised): from 2.4 min (22 atoms, 84 k-points, cell with vacuum) to 11 min (11 atoms, 816 k-points) on 16 vCPUs, summing to 52 min.", "Together these used 26 vCPU-hours.", "These runs were for 4 cuts of its faces together."]}}